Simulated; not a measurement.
{"formula": "Mg5Cu4", "space_group": "C2/m", "property": "electric field gradients and quadrupole couplings", "method": {"name": "r²SCAN", "program": "dft", "known_error": "In our tests on 74 crystals, 83 quadrupole couplings of various elements lay typically 10% from the measured ones, and within 25% four times in five, though small ones can be far off."}, "notes": ["The gradients are for atoms at rest. Vzz is the tensor's principal value of largest size. A coupling is the size of eQVzz/h, for the isotope's tabulated quadrupole moment Q (Stone, IAEA, INDC(NDS)-0833, 2021). A site's number counts its element's sites in the structure's order."], "caution": "Some of these results are doubtful; see the notes after them.", "values": {"sites": {"Mg1": {"Vzz_1e21_V_per_m2": 0.77, "asymmetry": 0.3, "isotope": "25Mg", "quadrupole_coupling_size_MHz": 3.72, "highest_NQR_line_MHz": 1.1}, "Mg2": {"Vzz_1e21_V_per_m2": -0.5, "asymmetry": 0.78, "isotope": "25Mg", "quadrupole_coupling_size_MHz": 2.41, "highest_NQR_line_MHz": 0.661}, "Mg3": {"Vzz_1e21_V_per_m2": -0.16, "asymmetry": 0.69, "isotope": "25Mg", "quadrupole_coupling_size_MHz": 0.789, "highest_NQR_line_MHz": 0.22}, "Cu1": {"Vzz_1e21_V_per_m2": 2.19, "asymmetry": 0.31, "Vzz_axis": "along b", "isotope": "63Cu", "quadrupole_coupling_size_MHz": 11.7, "highest_NQR_line_MHz": 5.93}, "Cu2": {"Vzz_1e21_V_per_m2": -1.82, "asymmetry": 0.24, "Vzz_axis": "along its bonds to Cu and Mg", "isotope": "63Cu", "quadrupole_coupling_size_MHz": 9.67, "highest_NQR_line_MHz": 4.88}}}, "structure": {"cell": {"a": 9.602, "b": 4.444, "c": 8.251, "beta": 125.05}, "sites": [["Mg", "2a", 0, 0, 0], ["Mg", "4i", 0.1271, 0, 0.4454], ["Mg", "4i", 0.2419, 0, 0.8736], ["Cu", "4i", 0.3548, 0, 0.3481], ["Cu", "4i", 0.5347, 0, 0.2279]], "relaxed_in": "r²SCAN", "starting_structure": "a calculated one from the Alexandria database"}, "ground_state": {"method": "r²SCAN", "program": "dft", "energy_above_hull_meV_per_atom": 64, "magnetic_order": "none"}, "notes_on_the_results": {"notes": ["By Löwdin's projections, Cu1's d orbitals hold 9.85 electrons, and dxy + dx²−y² − (dxz + dyz)/2 − dz² is 0.00, with z along the axis of Vzz; Cu2's d orbitals hold 9.86 electrons, and dxy + dx²−y² − (dxz + dyz)/2 − dz² is +0.01, with z along the axis of Vzz. These counts move charge from anions to cations, so they compare only between sites with like neighbours, and to about 0.03 electron. A positive imbalance makes Vzz more positive, but uneven p orbitals, which aren't counted, often outweigh it.", "At Mg1, Mg2 and Mg3, a coarser mesh of k-points may change the gradient by up to a quarter, or by 0.04 × 10²¹ V/m² where it is small.", "The remaining notes are on the crystal's structure and ground state.", "The crystal's relaxation moved far from the starting structure."]}, "run_times": {"this_property": ["r²SCAN single point with electric field gradients, 2 runs (9 atoms): 22 s (1,372 k-points) and 23 s (3,000 k-points) on 16 vCPUs.", "r²SCAN single point (9 atoms, 648 k-points): 21 s on 16 vCPUs (Intel Xeon).", "Together these used 18 vCPU-minutes."]}}